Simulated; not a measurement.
{"formula": "KF·2H2O", "space_group": "Pmc2_1", "property": "point defect", "of": {"defect": "F on O's site", "site": ["O", "2b", 0.5, 0.2068, 0.6048]}, "method": {"name": "r²SCAN+rVV10 supercell at one k-point, searched from several starting structures in PBEsol, corrected for its size, and set against HSE06's band edges", "program": "VASP 6.6.1, with our DFT code for the band edges and the permittivity, and pydefect 0.10.1 for the correction"}, "notes": ["Charges from +1 to −1 were calculated, in a supercell of 64 atoms whose images lie 9.6 Å apart. There, at one mean-value k-point, away from Γ, VASP relaxed 13 defect structures with PBEsol, and then, with r²SCAN+rVV10, the best at each charge that the defect held. A relaxation stops, often at its first step in the second functional, once it is predicted to gain under 4 meV more in the first or 8 meV in the second, and that gain is counted. One that runs out of steps may have up to 50 meV left. The size correction (after Kumagai and Oba) uses a static permittivity of 3.7 to 4.6 by axis. Of two sites it is on the one that is lowest at a charge of +1, by 0.07 eV in PBEsol. Its other charges were started only there, and on another site its levels may differ.", "The remaining notes are on the crystal's structure and ground state.", "The gap in r²SCAN+rVV10 is typically 20 to 30% too narrow, by our tests."], "caution": "Some of these results are doubtful; see the notes after them.", "structure": {"cell": {"a": 4.054, "b": 5.099, "c": 8.654}, "sites": [["K", "2a", 0, 0.1093, 0], ["O", "2a", 0, 0.3009, 0.2903], ["O", "2b", 0.5, 0.2068, 0.6048], ["H", "2b", 0.5, 0.2739, 0.7106], ["H", "2b", 0.5, 0.3621, 0.5386], ["H", "4c", 0.1906, 0.4054, 0.3228], ["F", "2b", 0.5, 0.4028, 0.893]], "relaxed_in": "r²SCAN+rVV10", "starting_structure": "a calculated one from the Materials Project"}, "values": {"host_band_gap_eV": 7.27, "stable_charges": [1, -1], "transition_levels": [{"charges": "+1/-1", "above_valence_band_eV": 4.36, "below_conduction_band_eV": 2.92}], "formation_energy_with_fermi_level_at_valence_band_top_eV": {"+1": -2.15, "-1": 6.56}, "formation_energy_with_fermi_level_in_mid_gap_eV": 1.49, "growth_for_these_energies": {"favours_the_defect": "most", "chemical_potentials_from_elements_at_0_K_eV": {"F": -3.14, "O": -1.78}, "in_equilibrium_with": ["H₂ gas at 1000 K and 1 bar", "solid H₂O from the Materials Project", "solid KHF₂ from the Materials Project"]}, "opposite_growth": {"chemical_potentials_from_elements_at_0_K_eV": {"F": -3.29, "O": -1.1}, "in_equilibrium_with": ["O₂ gas at 1000 K and 1 bar", "solid KF from the Materials Project", "solid KOH·2H₂O from the Materials Project"], "adds_to_formation_energy_eV": 0.84}}, "ground_state": {"method": "r²SCAN+rVV10", "program": "our DFT code", "energy_above_hull_meV_per_atom": 0, "magnetic_order": "none"}, "notes_on_the_results": {"notes": ["Aligned by the mean electrostatic potential, HSE06's valence-band top lies 0.94 eV below r²SCAN+rVV10's, and its conduction-band bottom 0.50 eV above r²SCAN+rVV10's, whose gap is 5.83 eV with the supercell's settings. Unless it is said below, a deep level stays put while those edges move, so its depth changes by that edge's shift.", "The level (+1/−1) takes more than one electron at once (negative U), and there the charge 0 lies 1.55 eV higher.", "At a charge of +1, it has 2 H at 1.20 Å, where O had 2 H at 0.98 Å. At a charge of −1, it has 4 H at 1.93 to 2.67 Å and 4 K at 2.61 to 2.76 Å, where O had 2 H at 0.98 Å and 2 K at 2.74 Å, and lies 1.6 Å off the site.", "At a charge of +1 at least one starting structure didn't settle, or rearranged the whole cell, and is left out.", "With the Fermi level at the valence-band top, the formation energy is 3.75 eV at a charge of 0. By these runs that charge is never stable.", "F₂, H₂ and O₂ are taken as no richer than at 1000 K and 1 bar, and all else is at 0 K. With the Fermi level less than 2.15 eV above the valence-band top, or less than 0.71 eV below the conduction-band bottom, its energy is below zero, so it would form until it had pushed the Fermi level back.", "Only the nearest neighbours are listed, so longer bonds may be left out. HSE06 often makes so wide a gap too narrow, by a few tenths of an eV or, in the widest, by over 2 eV, so levels may lie further from one edge or both than is given, and one just inside the true gap may be missed. The edges' error also passes into the formation energies of charged states, and of those with a shallow or localised carrier."], "on_the_method": {"known_error": "This sort of defect wasn't checked systematically, but donors' levels deeper than 0.1 eV were 0.4 eV from measured ones on average, and anion vacancies' 0.6 eV; formation energies were 0.5 eV off for Schottky and Frenkel pairs, nearly all in halides, and a like calculation of neutral oxygen vacancies was 0.8 eV off."}}, "run_times": {"this_property": ["Our DFT code, r²SCAN single point, 2 runs (16 atoms): 8 s (48 k-points) and 15 s (210 k-points) on 4 vCPUs (AMD EPYC).", "Our DFT code, r²SCAN single point with band energies (16 atoms, 48 k-points, bands at 85 k-points): 7 s on 16 vCPUs (AMD EPYC).", "Our DFT code, r²SCAN single point with band energies, 2 runs (16 atoms, 48 k-points): 8 s (bands at 8 k-points) and 10 s (bands at 16 k-points) on 4 vCPUs (AMD EPYC).", "Our DFT code, HSE06 single point (16 atoms, 32 k-points): 20 s on 16 vCPUs (Intel Xeon).", "Our DFT code, r²SCAN single point with band energies (16 atoms, 108 k-points, bands at 4 k-points): 14 s on 4 vCPUs (Intel Xeon).", "Our DFT code, r²SCAN DFPT Γ-point phonons, permittivity and Born charges with their ground state (16 atoms, 48 k-points, further k-points of its own for the field's response): 39 s on 4 vCPUs (AMD EPYC 9R45).", "pydefect, finite-size charge corrections, 12 runs: 2 to 3 s each on 4 vCPUs, summing to 28 s.", "Its runs, timed or not, include those on the perfect crystal, and any on an element, but not those behind its hull of competing phases."]}}